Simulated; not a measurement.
{"formula": "YCoFeO5", "space_group": "P2_1/c", "property": "electric field gradients and quadrupole couplings", "method": {"name": "r²SCAN+U (U = 2.3 eV on Co and 2.5 eV on Fe)", "program": "dft", "known_error": "In our tests on 74 crystals, none a known magnet or with a U, 83 quadrupole couplings lay typically 10% from the measured ones, but small ones can be far off, and in four salts with nearly degenerate d orbitals Fe's Mössbauer splittings were mostly 1.6 to 3 times too large."}, "notes": ["The gradients are for atoms at rest. Vzz is the tensor's principal value of largest size. A coupling is the size of eQVzz/h, for the isotope's tabulated quadrupole moment Q (Stone, IAEA, INDC(NDS)-0833, 2021). A site's number counts its element's sites in the structure's order.", "The gradients are those of the magnetic state, whose order, uneven filling of the orbitals or slight distortion can give a site a gradient or an asymmetry that the structure's symmetry forbids. Where it makes a site's atoms differ, the largest is given. An NQR line leaves out the hyperfine field of that order, which would split it.", "The remaining notes are on the crystal's structure and ground state.", "In our tests on oxides, the gap in r²SCAN with a U missed measured ones by 0.5 eV on average, and was about as often too wide as too narrow.", "r²SCAN+U can choose the wrong magnetic order, or give one to a crystal that really has none.", "With a U, an order of the d orbitals can distort a crystal far more than it really does."], "caution": "The crystal's structure or ground state is in some doubt; see the notes after the results.", "structure": {"cell": {"a": 5.674, "b": 7.24, "c": 8.473, "beta": 90.16}, "sites": [["Y", "4e", 0.0017, 0.1351, 0.1698], ["Co", "4e", 0.25, 0.501, 0.9998], ["Fe", "4e", 0.4994, 0.1116, 0.8539], ["O", "4e", 0.0054, 0.1583, 0.4438], ["O", "4e", 0.241, 0.1031, 0.7027], ["O", "4e", 0.2434, 0.6036, 0.7985], ["O", "4e", 0.2664, 0.5005, 0.5002], ["O", "4e", 0.4954, 0.6478, 0.0663]], "relaxed_in": "r²SCAN+U (U = 2.3 eV on Co and 2.5 eV on Fe)", "starting_structure": "a guess, made by putting other elements into another crystal's structure, and relaxing or resizing it with learned potentials"}, "values": {"sites": {"Y": {"Vzz_1e21_V_per_m2": 5.12, "asymmetry": 0.72}, "Co": {"Vzz_1e21_V_per_m2": -15.4, "asymmetry": 0.25, "Vzz_axis": "towards a neighbouring O", "isotope": "59Co", "quadrupole_coupling_size_MHz": 156, "highest_NQR_line_MHz": 33.2}, "Fe": {"Vzz_1e21_V_per_m2": 5.67, "asymmetry": 0.25}, "O1": {"Vzz_1e21_V_per_m2": -8.18, "asymmetry": 0.57, "isotope": "17O", "quadrupole_coupling_size_MHz": 5.07, "highest_NQR_line_MHz": 1.44}, "O2": {"Vzz_1e21_V_per_m2": 8.44, "asymmetry": 0.37, "isotope": "17O", "quadrupole_coupling_size_MHz": 5.23, "highest_NQR_line_MHz": 1.53}, "O3": {"Vzz_1e21_V_per_m2": 8.79, "asymmetry": 0.12, "isotope": "17O", "quadrupole_coupling_size_MHz": 5.44, "highest_NQR_line_MHz": 1.63}, "O4": {"Vzz_1e21_V_per_m2": -1.73, "asymmetry": 0.12, "isotope": "17O", "quadrupole_coupling_size_MHz": 1.07, "highest_NQR_line_MHz": 0.321}, "O5": {"Vzz_1e21_V_per_m2": -9.76, "asymmetry": 0.11, "isotope": "17O", "quadrupole_coupling_size_MHz": 6.04, "highest_NQR_line_MHz": 1.81}}}, "ground_state": {"method": "r²SCAN+U", "program": "dft", "energy_above_hull_meV_per_atom": 8, "magnetic_order": "antiferromagnetic"}, "notes_on_the_results": {"notes": ["By Löwdin's projections, Co's d orbitals hold 7.07 electrons, and dxy + dx²−y² − (dxz + dyz)/2 − dz² is −0.55, with z along the axis of Vzz. These counts move charge from anions to cations, so they compare only between sites with like neighbours, and to about 0.03 electron. A positive imbalance makes Vzz more positive, but uneven p orbitals, which aren't counted, often outweigh it.", "The remaining notes are on the crystal's structure and ground state.", "The crystal's structure is within 0.1 Å of space group Pbam.", "The crystal's relaxation began in space group Pbam with 32 atoms in the primitive cell, and didn't keep that symmetry.", "The electrons with a U may settle in several states, and this is the lowest that a search found in this cell."]}, "run_times": {"this_property": ["r²SCAN+U single point with electric field gradients (64 atoms, 64 k-points, spin-polarised): 2.5 min on 16 vCPUs (AMD EPYC).", "r²SCAN+U single point (64 atoms, 64 k-points, spin-polarised): 3.7 min on 16 vCPUs (AMD EPYC).", "Together these used 99 vCPU-minutes."]}}